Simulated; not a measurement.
{"formula": "MnB2O4", "space_group": "P2_1/c", "property": "relaxed structure and formation energy", "method": {"name": "r²SCAN+U (U = 1.7 eV on Mn)", "program": "dft", "known_error": "On oxides and halides with a U in our tests, it missed measured formation enthalpies by 0.03 eV per atom and volumes by 1% on average. Its competing phases and elements may have used any of our builds. Put on one zero, their energies agreed within 0.13 meV per atom in nine of ten, but about one magnetic run in fifty ended in another state."}, "notes": ["A learned potential took the relaxation's first steps, and DFT finished it. No distortion of lower symmetry was looked for, except any that an order of spins or orbitals brings, so the crystal may be unstable against one.", "The hull is built from a list of measured and predicted phases of these elements, in the same method. Most of those were relaxed by a learned potential and then loosely by DFT, which in a few left the potential's cell as it was.", "The energies of the metals with a U, and of O₂, F₂ and Cl₂, each have a shift that is fitted to measured formation enthalpies.", "A label such as Mn1 counts that element's sites, in the structure's order.", "The formation energy is relative to Mn's fitted energy, α-rhombohedral B and O₂'s fitted energy.", "In our tests on oxides of divalent Mn or Ni, the gap in r²SCAN with a U was mostly too narrow, by up to 1.8 eV.", "r²SCAN+U can choose the wrong magnetic order, or give one to a crystal that really has none."], "values": {"formation_energy_eV_per_atom": -2.511, "energy_above_hull_meV_per_atom": 20, "band_gap_eV": 4.91, "gap_is_direct": false, "least_direct_gap_eV": 4.92, "density_g_per_cm3": 4.0, "volume_Å3_per_atom": 8.33, "magnetic_order": "antiferromagnetic", "kind_of_order_is_decided_in_this_method": true, "net_moment_μB_per_formula_unit": 0.0, "dimensions_of_bonding": 3, "is_polar": false, "nearest_neighbours_Å": {"B–O": 1.45, "Mn–O": 2.09}, "neighbours": {"Mn1": "7 O at 2.11 to 2.69 Å [2 more O at 2.90 to 2.94 Å]", "Mn2": "7 O at 2.09 to 2.53 Å [2 more O at 2.89 to 2.92 Å]", "B1, B2, B3 and B4": "4 O at 1.45 to 1.50 Å", "O1, O3 and O4": "2 B at 1.46 to 1.50 Å (118 to 136° apart) and 2 Mn at 2.18 to 2.41 Å", "O2 and O7": "2 B at 1.46 to 1.48 Å (127 to 128° apart) and 1 Mn at 2.09 to 2.11 Å", "O5, O6 and O8": "2 B at 1.45 to 1.50 Å (123 to 136° apart) and 2 Mn (1 at 2.13 to 2.26 and 1 at 2.53 to 2.69 Å)"}, "shortest_distances_of_other_pairs_Å": {"Mn–B": 2.7, "Mn–Mn": 3.36}, "lowest_mixture_of_other_formulas": [{"formula": "Mn4B6O13", "space_group": "I-43m", "share_of_atoms": 0.657, "formation_energy_eV_per_atom": -2.493, "structure_is_by_analogy": true}, {"formula": "MnB4O7", "space_group": "Pbca", "share_of_atoms": 0.343, "formation_energy_eV_per_atom": -2.604, "structure_is_from": "the Materials Project"}], "energy_above_that_mixture_meV_per_atom": 20}, "structure": {"cell": {"a": 7.121, "b": 7.468, "c": 8.79, "beta": 94.13}, "sites": [["Mn", "4e", 0.0003, 0.2141, 0.3754], ["Mn", "4e", 0.4705, 0.7425, 0.6426], ["B", "4e", 0.1824, 0.0679, 0.1378], ["B", "4e", 0.2055, 0.5637, 0.3684], ["B", "4e", 0.302, 0.1005, 0.6199], ["B", "4e", 0.3119, 0.5977, 0.8838], ["O", "4e", 0.0097, 0.5044, 0.3289], ["O", "4e", 0.1685, 0.2481, 0.5813], ["O", "4e", 0.2217, 0.7481, 0.3067], ["O", "4e", 0.2315, 0.559, 0.0316], ["O", "4e", 0.2603, 0.5587, 0.5309], ["O", "4e", 0.297, 0.0618, 0.2858], ["O", "4e", 0.3226, 0.0575, 0.7835], ["O", "4e", 0.4891, 0.1568, 0.5791]], "relaxed_in": "r²SCAN+U (U = 1.7 eV on Mn)", "before_relaxation": {"source": "a calculated one from the Materials Project", "space_group": "P2_1/c", "cell": {"a": 7.179, "b": 7.548, "c": 8.888, "beta": 94.07}, "sites": [["Mn", "4e", 0.0034, 0.2129, 0.3742], ["Mn", "4e", 0.4684, 0.7444, 0.6443], ["B", "4e", 0.1822, 0.0675, 0.1379], ["B", "4e", 0.2061, 0.5637, 0.3686], ["B", "4e", 0.3017, 0.1008, 0.6201], ["B", "4e", 0.3118, 0.5976, 0.8843], ["O", "4e", 0.0103, 0.5039, 0.3279], ["O", "4e", 0.1677, 0.2483, 0.5828], ["O", "4e", 0.222, 0.7483, 0.3072], ["O", "4e", 0.2301, 0.558, 0.0313], ["O", "4e", 0.26, 0.5584, 0.5308], ["O", "4e", 0.2968, 0.0617, 0.2859], ["O", "4e", 0.3241, 0.0567, 0.7833], ["O", "4e", 0.4889, 0.157, 0.5784]]}}, "notes_on_the_results": {"notes": ["Through its 7 O, each Mn shares a face with 1 Mn, edges with 3 B, and corners with 3 Mn and 8 B. Through its 4 O, each B shares edges with 1 to 2 Mn, and corners with 3 to 5 Mn and 4 B (B–O–B 118 to 136°).", "Another structure of this formula, one built by analogy with a form of NiB₂O₄, in space group C2/c, lies 8 meV per atom above the crystal.", "The relaxed crystal is itself among the listed phases, one from the Materials Project, and the Materials Project or the COD lists a sample in its space group.", "Occupations of the d shells' natural orbitals, out of 1 for each spin, with U = 1.7 eV on Mn: Mn1, majority 1.00 × 4, 0.99 and minority 0.09, 0.05, 0.04, 0.03, 0.02; Mn2, majority 1.00 × 4, 0.99 and minority 0.08 × 2, 0.03, 0.02 × 2.", "The band gap is indirect, from the zone-boundary point k = (0, 0, 0.5) to Γ. The least direct gap lies at Γ. Here k is in the reciprocal axes of the conventional cell."]}, "run_times": {"relaxation_and_ground_state": ["The learned potential PET-OMat, first guess at the structure, which DFT may not use (56 atoms): 17 s on 4 vCPUs (AMD EPYC).", "r²SCAN+U single point, 58 runs (spin-polarised): from 9 s (56 atoms, 24 k-points, light settings) to 94 s (56 atoms, 90 k-points) on 16 vCPUs (AMD EPYC), summing to 26 min.", "r²SCAN+U relaxation (56 atoms, 24 k-points, spin-polarised, 5 steps): 33 s on 16 vCPUs (AMD EPYC).", "r²SCAN+U single point with band energies, 2 runs (56 atoms, 90 k-points, spin-polarised): 98 s (bands at 30 k-points) and 1.8 min (bands at 107 k-points) on 16 vCPUs (AMD EPYC).", "Together these used 8.0 vCPU-hours."]}}